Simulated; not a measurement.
{"formula": "La6Al2SiS14", "space_group": "P3", "property": "Seebeck coefficient against doping and temperature", "of": {"carriers": "electrons"}, "method": {"name": "Boltzmann equation at a constant relaxation time, on HSE06's bands with spin–orbit coupling, as our own script fitted them to its levels and r²SCAN's", "program": "The DFT code and BoltzTraP2 26.3.1", "known_error": "In our only tests with gaps over 1 eV in r²SCAN, on three oxides and TiCoSb, whose gaps reach 2.2 eV, it fell short of all 14 measured coefficients, typically by a third. Our checks add no k-points between the lines that a note describes, so a value can occasionally be off by several times what they show, above all where many bands cross near an edge, as in a supercell."}, "notes": ["Each mass is that of one parabolic band with as many electrons and the same conductivity or Seebeck coefficient.", "The values without an axis are for grains of all orientations side by side.", "While one sign of carrier conducts, the coefficient depends on how the relaxation time changes with energy, and not on its length. The second set of values has scattering in proportion to the density of states, which in doped crystals missed measurements by more, nearly always falling short, and sometimes had the wrong sign.", "The highest power factor is sought among the dopings of 10¹⁷ to 10²¹ per cm³ that give the coefficient the carriers' own sign, and leave the Fermi level within 0.5 eV of the gap.", "Doping only moves the Fermi level in the static crystal's bands, which is crude at 10²¹ per cm³. Phonon drag and polarons are left out, and whether the crystal can be so doped or so heated isn't calculated.", "The remaining notes are on the crystal's structure and ground state.", "The gap in r²SCAN is typically 20 to 30% too narrow, by our tests."], "structure": {"cell": {"a": 10.287, "c": 5.895}, "sites": [["La", "3d", 0.1009, 0.2999, 0], ["La", "3d", 0.46, 0.4311, 0.5121], ["Al", "1a", 0, 0, 0.5855], ["Al", "1b", "1/3", "2/3", 0.7407], ["Si", "1c", "2/3", "1/3", 0.0915], ["S", "1a", 0, 0, 0.2122], ["S", "1c", "2/3", "1/3", 0.7348], ["S", "3d", 0.1032, 0.5817, 0.9683], ["S", "3d", 0.1818, 0.4349, 0.5103], ["S", "3d", 0.2312, 0.1468, 0.73], ["S", "3d", 0.4487, 0.1903, 0.2288]], "relaxed_in": "r²SCAN", "starting_structure": "a guess, made by putting other elements into another crystal's structure, and relaxing or resizing it with learned potentials"}, "values": {"net_doping_per_cm3": [1e+18, 1e+19, 1e+20, 1e+21], "seebeck_coefficient_microvolt_per_K": {"300 K": [-521, -325, -144, -21], "600 K": [-601, -403, -210, -41], "900 K": [-641, -443, -246, -62]}, "seebeck_coefficient_with_scattering_by_density_of_states_microvolt_per_K": {"300 K": [-468, -273, -104, -20], "600 K": [-566, -368, -183, -24], "900 K": [-614, -416, -223, -33]}, "seebeck_coefficient_by_axis_microvolt_per_K": {"a": {"300 K": [-513, -317, -135, -15], "600 K": [-591, -393, -199, -34], "900 K": [-631, -432, -236, -59]}, "c": {"300 K": [-532, -336, -156, -26], "600 K": [-614, -416, -222, -47], "900 K": [-652, -454, -256, -65]}}, "conductivity_over_relaxation_time_1e18_per_ohm_m_s": {"300 K": [0.033, 0.33, 3.0, 20], "600 K": [0.028, 0.28, 2.7, 19], "900 K": [0.024, 0.24, 2.4, 17]}, "conductivity_over_relaxation_time_by_axis_1e18_per_ohm_m_s": {"a": {"300 K": [0.029, 0.29, 2.6, 14], "600 K": [0.023, 0.23, 2.1, 13], "900 K": [0.019, 0.19, 1.8, 12]}, "c": {"300 K": [0.04, 0.4, 3.9, 33], "600 K": [0.038, 0.37, 3.7, 31], "900 K": [0.035, 0.35, 3.4, 27]}}, "fermi_level_above_the_conduction_band_bottom_eV": {"300 K": [-0.09, -0.03, 0.05, 0.28], "600 K": [-0.24, -0.12, 0.01, 0.27], "900 K": [-0.41, -0.23, -0.04, 0.25]}, "conductivity_mass_in_electron_masses": {"300 K": [0.86, 0.87, 0.93, 1.4], "600 K": [1.0, 1.0, 1.1, 1.5], "900 K": [1.2, 1.2, 1.2, 1.6]}, "seebeck_mass_in_electron_masses": {"300 K": [1.2, 1.2, 1.2, 0.69], "600 K": [1.2, 1.2, 1.1, 0.69], "900 K": [1.0, 1.0, 1.0, 0.71]}, "highest_power_factor_over_relaxation_time_1e10_W_per_m_K2_s": {"300 K": 6.3, "600 K": 12, "900 K": 16}, "doping_at_that_power_factor_per_cm3": {"300 K": 9e+19, "600 K": 2e+20, "900 K": 2e+20}, "seebeck_coefficient_at_that_power_factor_microvolt_per_K": {"300 K": -152, "600 K": -170, "900 K": -179}, "gap_of_these_bands_eV": 2.9}, "ground_state": {"method": "r²SCAN", "program": "dft", "energy_above_hull_meV_per_atom": 0, "magnetic_order": "none"}, "notes_on_the_results": {"notes": ["The bands are r²SCAN's, corrected by a fit to HSE06's own levels at 33 k-points. Near the edges the fit misses a point that is left out of it by about 4 meV, on average.", "The bands have a gap of 2.90 eV. HSE06 places f bands only roughly, so these results would be unreliable if the narrow f bands of La lay near a band edge, which this calculation doesn't tell.", "Within 0.3 eV of their bottom, the conduction bands have minima at a point near k = (0.67, −0.33, 0.02) (2 valleys). Here k is in the reciprocal axes of the conventional cell. Valleys with a barrier of under 15 meV between them count as one. Where two bands cross, the interpolation can make the crossing look like a valley.", "The sums count the calculated bands' states within 1.2 eV of the band edges, with BoltzTraP2's limit on the Fermi function's argument (fd._FD_XMAX) set to 60. For the second set, our script finds the mean squared velocity at each energy in bins of 0.005 meV, on up to eight randomly shifted k-meshes.", "BoltzTraP2 interpolated the bands from 381 k-points that symmetry leaves distinct, and misses further points near the edges by about 1 meV. The crystal's lattice planes lie up to 8.9 Å apart, so each k-point near a band edge was put on a line of 16 across the zone, at right angles to those planes. As a check, the sums were repeated with lines of half as many, with other random shifts. That changes the given tables of Seebeck coefficients and conductivities by 1% or less, with a coefficient's size taken as at least 86 μV/K and at most 500."]}, "run_times": {"this_property": ["r²SCAN+SOC single point with band energies, 6 runs (23 atoms, 24 k-points): from 27 s (bands at 18 k-points) to 2.6 min (bands at 22 k-points) on 16 vCPUs, summing to 8.0 min.", "Gaussian-process model of a hybrid's correction to the bands, 3 runs: 1 to 3 s each on 4 vCPUs (Intel Xeon), summing to 5 s.", "HSE06+SOC single point with band energies, 3 runs (23 atoms, 9 k-points, light settings): from 8.2 min (bands at 9 k-points) to 11 min (bands at 12 k-points) on 32 vCPUs (Intel Xeon), summing to 28 min.", "r²SCAN+SOC single point with band energies, 4 runs (23 atoms, 24 k-points): from 4.4 min to 6.0 min (both of those: bands at 72 k-points) on 16 vCPUs (Intel Xeon), summing to 20 min.", "BoltzTraP2, band interpolation and Boltzmann transport, 2 runs (23 atoms, 34 bands): 24 s (175 irreducible k-points) and 29 s (381 irreducible k-points) on 4 vCPUs (AMD EPYC).", "BoltzTraP2, band interpolation and search for valleys (23 atoms, 34 bands, 97 irreducible k-points): 3 s on 4 vCPUs (AMD EPYC).", "Together these used 22 vCPU-hours."]}}